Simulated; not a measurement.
{"subject": "A step of wet etching: the Ge–O bond of Ge(OH)₂F–OGe(OH)₃, attacked in water by HF₂⁻, with 3 further water molecules", "context": "The cluster is a free molecule that stands for one site of GeO₂, with no lattice to hold it. The etchant is met in buffered and dilute HF. Clusters and etchants are crossed systematically, so this needn't be a workable etch, and one step's rate isn't a film's etch rate.", "cluster_smiles": "[OH][Ge]([OH])([OH])[O:2][Ge:1]([OH])([OH])[F]", "etchant_smiles": "[F-:3].F", "numbered_atoms": "1 is the centre, 2 leaves it, and 3 or an atom like it attacks. Protons on N, O, S and halogens are free to move, so the names are of the starting forms.", "total_charge": -1, "method": {"search": "A learned potential (OrbMol-v2), with a correction for the solvent that we fitted to DFT, searched at random for the complexes, intermediates and saddles, with protons passing directly or by way of the other molecules. It kept only paths on which the named etchant breaks the named bond, though a water may bind the centre too, and which leave the cluster's other bonds whole. So an attack by another of the molecules, on another bond or on a capping group may be faster. Most of that search ran on a quicker network that we taught to copy the potential, which then refined the lowest. All structures are closed shells, so no path by way of radicals, or of the solid's own electrons and holes, was searched.", "structures_and_vibrations": "B3LYP-D4 in PySCF, in a C-PCM continuum of water with SMD's radii (but at least 2 Å for metals), then converged the lowest candidates, followed each saddle downhill to both its ends by relaxations in short steps, and gave the vibrations, by differences of its forces. Its basis is def2-SVP on H to F, and def2-TZVP on heavier atoms without the main groups' f functions, with diffuse functions on N, chalcogens and halogens. Every structure, vibration and energy here is from DFT or beyond. ", "energies": "Final energies are single points by PySCF, in the def2-TZVPD basis with density fitting, in SMD's continuum of water at 25 °C, with SMD18's radii for Br and I and at least 2 Å for each metal. Elements past Kr have def2's scalar-relativistic core potentials, and there is no other relativity, no spin–orbit coupling and no counterpoise correction. The second continuum is C-PCM, with 1.2 times the van der Waals radii (1.32 Å for H, and at least 2.4 Å for metals) and no surface tensions. The values in a vacuum are on the same structures. There most ions with two or more negative charges don't bind their last electrons, which only the basis holds in. CCSD(T) is a composite estimate of its basis limit in a vacuum, with ωB97M-V's solvation energy added: Hartree–Fock in quadruple zeta, MP2's correlation extrapolated from triple and quadruple zeta (both by PySCF), and Psi4's DLPNO-CCSD(T) less its local MP2 in triple zeta, with its normal cut-offs, but for a tight one on pairs and looser ones on triples. The bases are jun-cc-pV(n+d)Z for H, B to F and Al to Cl, cc-pwCVnZ for the d block, and aug-cc-pwCVnZ less its highest diffuse shell for the heavier p block, with core potentials from Cu on. The d block's outer cores and the heavier p block's d shells are correlated, and other cores are frozen. On 14 small reactions of ours, the local approximation was 0.014 eV (0.6% of their mean size) from canonical CCSD(T) on average, and at most 0.04 eV (3%), and bound every complex a little too weakly.", "charges_and_bond_orders": "Charges, Wiberg's bond orders (both in intrinsic atomic orbitals) and frontier levels are ωB97M-V's in SMD. Atoms are numbered by their lines in that point's own structure, and angles are in degrees.", "free_energies": "A free energy adds to each method's energy the zero-point and thermal terms of a rigid rotor and harmonic oscillator, with Grimme's free-rotor entropy for soft modes, at 1 mol/L. Each state is the lowest arrangement that was found for it, with no symmetry number or entropy of conformers, so values are for one bond. Changes of conformer and of hydrogen bonds, the moves of protons away from an intermediate's centre or within the reactants' and products' complexes, and a metal's uptake of water are all taken to be fast.", "barriers_and_rates": "The barrier is the largest rise in free energy along the path, from the separate reactants, their complex, or any intermediate that is reached before that rise's top. B3LYP-D4, with estimated thermal terms, judges which minima off the path are so reached. But where such a minimum seemed deep enough to raise the barrier, and its way in lay within about 30 kJ/mol of that top, ωB97M-V at 25 °C settles it for all methods. Every method's barrier is along the path that is lowest by ωB97M-V, which needn't be its own lowest. Rates are Eyring's, with no tunnelling or recrossing. The continuum is that of pure water at 25 °C at every temperature, which is a rough stand-in for a hot or concentrated bath, and its own entropy is counted in the energy. Bringing molecules together costs a gas's entropy here, so a barrier from the separate reactants probably grows too fast with temperature, by roughly 15 kJ/mol in 100 K, and these rates give no reliable activation energy."}, "known_errors": "These calculations missed their check against measurements, in every method. On 31 measured rates of molecules in water, ωB97M-V's barriers are 13 kJ/mol (17%) off on average, which is over a hundredfold in rate. It orders 49 of 53 clearly different pairs of molecules' rates rightly, but its differences are about as far off as the measured ones are large. Against 19 etch rates of Si, Ge and their compounds, each taken as one site's barrier, it's 27 kJ/mol (30%) off, and orders only 16 of 21 clear pairs rightly, so it doesn't predict selectivities. Its 22 activation energies are 30 kJ/mol (51%) too low on average. No molecule tested an oxidation, fluoride's attack on Si, or any bond of Si or Ge but Si–O, and nothing tested HfO₂, ZrO₂, a low-k film or any III–V compound but AlN. In our own tests, three new searches in place of the one, with an earlier and less thorough way of following them up, moved 102 barriers by 4 kJ/mol (6%) on average, 13 of them by over 10, and by at most 26. Converging and vibrating the structures again in a triple-zeta basis on every atom moved 21 smaller cases' barriers by 1.2 kJ/mol (1.4%) on average, and by at most 4. The forces leave out the grid's response. Adding it, on a finer grid, moved 34 structures' free energies by 0.3 kJ/mol on average (0.4% of a typical barrier), and by at most 3.", "separate_reactants": {"about": "The zero of every level is the cluster alone at 1 mol/L, and the etchant together with its waters at 1 mol/L, each in the continuum. The etchant's waters are arranged as in a further search, for forms with fewer hydrogen bonds, whose softer vibrations lower the free energy. ", "cluster": {"centre": "Ge6", "centre's_charge": 1.86, "centre's_neighbours": [{"atoms": "Ge6–O5", "group": "O(Ge), which leaves", "length_ang": 1.763, "bond_order": 0.77, "charge": -0.94, "hydrogen_bonds_accepted": 0}, {"atoms": "Ge6–O7", "group": "OH", "length_ang": 1.755, "bond_order": 0.82, "charge": -0.85, "hydrogen_bonds_accepted": 0, "angle_from_the_leaving_atom": 114}, {"atoms": "Ge6–O8", "group": "OH", "length_ang": 1.757, "bond_order": 0.82, "charge": -0.86, "hydrogen_bonds_accepted": 0, "angle_from_the_leaving_atom": 113}, {"atoms": "Ge6–F9", "group": "F", "length_ang": 1.762, "bond_order": 0.62, "charge": -0.57, "hydrogen_bonds_accepted": 0, "angle_from_the_leaving_atom": 105}], "highest_filled_eV": -11.719, "lowest_empty_eV": 0.201}, "etchant_with_its_waters": {"molecules": "HF₂⁻ + 3 H₂O", "highest_filled_eV": -11.33, "imaginary_modes_counted_as_real_per_cm": ["52i"]}}, "mechanism": "associative: the centre takes a new group, and the bond breaks afterwards", "lowest_path_found": [{"point": "the reactants' complex", "molecules": "Ge₂H₅O₆F + F⁻ + HF + 3 H₂O", "free_energy_at_25_C_kJ_per_mol": {"PBE0-D3(BJ)": 8.2, "r²SCAN-D4": -1.5, "LC-ωPBE-D3(BJ)": 22.3, "ωB97M-V in C-PCM": 10.4}, "energy_without_thermal_terms_by_ωB97M-V_kJ_per_mol": -75.6, "centre": "Ge6", "centre's_charge": 1.83, "centre's_neighbours": [{"atoms": "Ge6–O5", "group": "O(Ge), which leaves", "length_ang": 1.759, "bond_order": 0.77, "charge": -0.94, "hydrogen_bonds_accepted": 0}, {"atoms": "Ge6–O7", "group": "OH", "length_ang": 1.768, "bond_order": 0.78, "charge": -0.85, "hydrogen_bonds_accepted": 1, "angle_from_the_leaving_atom": 112}, {"atoms": "Ge6–O8", "group": "OH", "length_ang": 1.747, "bond_order": 0.85, "charge": -0.9, "hydrogen_bonds_accepted": 0, "angle_from_the_leaving_atom": 115}, {"atoms": "Ge6–F9", "group": "F", "length_ang": 1.759, "bond_order": 0.62, "charge": -0.58, "hydrogen_bonds_accepted": 0, "angle_from_the_leaving_atom": 103}]}, {"point": "saddle 1", "what": "Between the two ends of its descents, Ge6–F11 forms and H25 moves from F11 to O14.", "unstable_mode_per_cm": "154i", "that_mode_mostly_changes": ["Ge6–F11", "F11–H25", "O14–H25"], "free_energy_at_25_C_kJ_per_mol": {"ωB97M-V": 20.8, "PBE0-D3(BJ)": 17.9, "r²SCAN-D4": 0.2, "LC-ωPBE-D3(BJ)": 28.0, "ωB97M-V in C-PCM": 20.1}, "energy_without_thermal_terms_by_ωB97M-V_kJ_per_mol": -72.3, "centre": "Ge6", "centre's_charge": 1.8, "centre's_neighbours": [{"atoms": "Ge6–O5", "group": "O(Ge), which leaves", "length_ang": 1.766, "bond_order": 0.75, "charge": -0.93, "hydrogen_bonds_accepted": 0}, {"atoms": "Ge6–O7", "group": "OH", "length_ang": 1.763, "bond_order": 0.81, "charge": -0.86, "hydrogen_bonds_accepted": 0, "angle_from_the_leaving_atom": 115}, {"atoms": "Ge6–O8", "group": "OH", "length_ang": 1.754, "bond_order": 0.82, "charge": -0.88, "hydrogen_bonds_accepted": 0, "angle_from_the_leaving_atom": 121}, {"atoms": "Ge6–F9", "group": "F", "length_ang": 1.796, "bond_order": 0.56, "charge": -0.6, "hydrogen_bonds_accepted": 0, "angle_from_the_leaving_atom": 100}, {"atoms": "Ge6–F11", "group": "F", "length_ang": 2.479, "bond_order": 0.14, "charge": -0.62, "hydrogen_bonds_accepted": 1, "angle_from_the_leaving_atom": 82}], "other_changing_bonds": [{"atoms": "F11–H25", "length_ang": 1.164, "bond_order": 0.39}, {"atoms": "O14–H25", "length_ang": 1.187, "bond_order": 0.44}]}, {"point": "intermediate 1", "what": "an adduct", "molecules": "Ge₂H₅O₆F₂⁻ + HF + 3 H₂O", "free_energy_at_25_C_kJ_per_mol": {"ωB97M-V": -17.1, "PBE0-D3(BJ)": -15.2, "r²SCAN-D4": -31.9, "LC-ωPBE-D3(BJ)": -8.2, "ωB97M-V in C-PCM": -28.0}, "energy_without_thermal_terms_by_ωB97M-V_kJ_per_mol": -109.1, "centre": "Ge6", "centre's_charge": 1.8, "centre's_neighbours": [{"atoms": "Ge6–O5", "group": "O(Ge), which leaves", "length_ang": 1.808, "bond_order": 0.67, "charge": -0.92, "hydrogen_bonds_accepted": 1}, {"atoms": "Ge6–O7", "group": "OH", "length_ang": 1.803, "bond_order": 0.71, "charge": -0.85, "hydrogen_bonds_accepted": 1, "angle_from_the_leaving_atom": 118}, {"atoms": "Ge6–O8", "group": "OH", "length_ang": 1.791, "bond_order": 0.75, "charge": -0.88, "hydrogen_bonds_accepted": 0, "angle_from_the_leaving_atom": 120}, {"atoms": "Ge6–F9", "group": "F", "length_ang": 1.88, "bond_order": 0.45, "charge": -0.63, "hydrogen_bonds_accepted": 1, "angle_from_the_leaving_atom": 90}, {"atoms": "Ge6–F11", "group": "F", "length_ang": 1.836, "bond_order": 0.51, "charge": -0.64, "hydrogen_bonds_accepted": 0, "angle_from_the_leaving_atom": 90}]}, {"point": "saddle 2", "what": "Between the two ends of its descents, Ge6–F10 forms and H21 moves from F10 to O12.", "unstable_mode_per_cm": "83i", "that_mode_mostly_changes": ["Ge6–F10"], "free_energy_at_25_C_kJ_per_mol": {"ωB97M-V": 15.8, "PBE0-D3(BJ)": 23.9, "r²SCAN-D4": -2.8, "LC-ωPBE-D3(BJ)": 27.9, "ωB97M-V in C-PCM": 14.0}, "energy_without_thermal_terms_by_ωB97M-V_kJ_per_mol": -75.6, "centre": "Ge6", "centre's_charge": 1.77, "centre's_neighbours": [{"atoms": "Ge6–O5", "group": "O(Ge), which leaves", "length_ang": 1.845, "bond_order": 0.62, "charge": -0.92, "hydrogen_bonds_accepted": 1}, {"atoms": "Ge6–O7", "group": "OH", "length_ang": 1.811, "bond_order": 0.72, "charge": -0.89, "hydrogen_bonds_accepted": 0, "angle_from_the_leaving_atom": 156}, {"atoms": "Ge6–O8", "group": "OH", "length_ang": 1.807, "bond_order": 0.7, "charge": -0.91, "hydrogen_bonds_accepted": 0, "angle_from_the_leaving_atom": 102}, {"atoms": "Ge6–F9", "group": "F", "length_ang": 1.881, "bond_order": 0.45, "charge": -0.62, "hydrogen_bonds_accepted": 0, "angle_from_the_leaving_atom": 87}, {"atoms": "Ge6–F10", "group": "F", "length_ang": 2.647, "bond_order": 0.1, "charge": -0.63, "hydrogen_bonds_accepted": 2, "angle_from_the_leaving_atom": 77}, {"atoms": "Ge6–F11", "group": "F", "length_ang": 1.825, "bond_order": 0.52, "charge": -0.63, "hydrogen_bonds_accepted": 0, "angle_from_the_leaving_atom": 88}], "other_changing_bonds": [{"atoms": "F10–H21", "length_ang": 1.274, "bond_order": 0.3}, {"atoms": "O12–H21", "length_ang": 1.107, "bond_order": 0.53}]}, {"point": "intermediate 2", "what": "an adduct", "molecules": "Ge₂H₅O₆F₃²⁻ + H₃O⁺ + 2 H₂O", "free_energy_at_25_C_kJ_per_mol": {"ωB97M-V": -3.2, "PBE0-D3(BJ)": 4.9, "r²SCAN-D4": -23.3, "LC-ωPBE-D3(BJ)": 8.6, "ωB97M-V in C-PCM": -11.4}, "energy_without_thermal_terms_by_ωB97M-V_kJ_per_mol": -103.2, "centre": "Ge6", "centre's_charge": 1.78, "centre's_neighbours": [{"atoms": "Ge6–O5", "group": "O(Ge), which leaves", "length_ang": 1.904, "bond_order": 0.52, "charge": -0.94, "hydrogen_bonds_accepted": 1}, {"atoms": "Ge6–O7", "group": "OH", "length_ang": 1.877, "bond_order": 0.58, "charge": -0.9, "hydrogen_bonds_accepted": 1, "angle_from_the_leaving_atom": 89}, {"atoms": "Ge6–O8", "group": "OH", "length_ang": 1.936, "bond_order": 0.49, "charge": -0.81, "hydrogen_bonds_accepted": 2, "angle_from_the_leaving_atom": 89}, {"atoms": "Ge6–F9", "group": "F", "length_ang": 1.841, "bond_order": 0.51, "charge": -0.64, "hydrogen_bonds_accepted": 0, "angle_from_the_leaving_atom": 89}, {"atoms": "Ge6–F10", "group": "F", "length_ang": 1.84, "bond_order": 0.51, "charge": -0.64, "hydrogen_bonds_accepted": 0, "angle_from_the_leaving_atom": 92}, {"atoms": "Ge6–F11", "group": "F", "length_ang": 1.851, "bond_order": 0.5, "charge": -0.65, "hydrogen_bonds_accepted": 0, "angle_from_the_leaving_atom": 177}]}, {"point": "saddle 3", "what": "Between the two ends of its descents, H25 moves from O13 to O5.", "unstable_mode_per_cm": "481i", "that_mode_mostly_changes": ["O13–H25", "O5–H25"], "free_energy_at_25_C_kJ_per_mol": {"ωB97M-V": -10.8, "PBE0-D3(BJ)": -3.2, "r²SCAN-D4": -30.8, "LC-ωPBE-D3(BJ)": 1.6, "ωB97M-V in C-PCM": -22.7}, "energy_without_thermal_terms_by_ωB97M-V_kJ_per_mol": -98.7, "note": "By ωB97M-V, with the thermal terms, it lies under a neighbouring minimum, and so is no barrier from that side.", "centre": "Ge6", "centre's_charge": 1.78, "centre's_neighbours": [{"atoms": "Ge6–O5", "group": "OH(Ge), which leaves", "length_ang": 1.956, "bond_order": 0.45, "charge": -0.85, "hydrogen_bonds_accepted": 0}, {"atoms": "Ge6–O7", "group": "OH", "length_ang": 1.853, "bond_order": 0.62, "charge": -0.86, "hydrogen_bonds_accepted": 1, "angle_from_the_leaving_atom": 89}, {"atoms": "Ge6–O8", "group": "OH", "length_ang": 1.868, "bond_order": 0.61, "charge": -0.87, "hydrogen_bonds_accepted": 1, "angle_from_the_leaving_atom": 88}, {"atoms": "Ge6–F9", "group": "F", "length_ang": 1.867, "bond_order": 0.46, "charge": -0.61, "hydrogen_bonds_accepted": 1, "angle_from_the_leaving_atom": 90}, {"atoms": "Ge6–F10", "group": "F", "length_ang": 1.839, "bond_order": 0.51, "charge": -0.64, "hydrogen_bonds_accepted": 0, "angle_from_the_leaving_atom": 179}, {"atoms": "Ge6–F11", "group": "F", "length_ang": 1.877, "bond_order": 0.45, "charge": -0.63, "hydrogen_bonds_accepted": 1, "angle_from_the_leaving_atom": 88}], "other_changing_bonds": [{"atoms": "O5–H25", "length_ang": 1.175, "bond_order": 0.45}, {"atoms": "O13–H25", "length_ang": 1.242, "bond_order": 0.39}]}, {"point": "intermediate 3", "what": "an adduct", "molecules": "Ge₂H₆O₆F₃⁻ + 3 H₂O", "free_energy_at_25_C_kJ_per_mol": {"ωB97M-V": -6.2, "PBE0-D3(BJ)": 3.6, "r²SCAN-D4": -20.7, "LC-ωPBE-D3(BJ)": 8.4, "ωB97M-V in C-PCM": -21.0}, "energy_without_thermal_terms_by_ωB97M-V_kJ_per_mol": -109.3, "centre": "Ge6", "centre's_charge": 1.8, "centre's_neighbours": [{"atoms": "Ge6–O5", "group": "OH(Ge), which leaves", "length_ang": 2.061, "bond_order": 0.36, "charge": -0.8, "hydrogen_bonds_accepted": 0}, {"atoms": "Ge6–O7", "group": "OH", "length_ang": 1.86, "bond_order": 0.6, "charge": -0.88, "hydrogen_bonds_accepted": 1, "angle_from_the_leaving_atom": 88}, {"atoms": "Ge6–O8", "group": "OH", "length_ang": 1.888, "bond_order": 0.56, "charge": -0.84, "hydrogen_bonds_accepted": 2, "angle_from_the_leaving_atom": 86}, {"atoms": "Ge6–F9", "group": "F", "length_ang": 1.827, "bond_order": 0.52, "charge": -0.63, "hydrogen_bonds_accepted": 0, "angle_from_the_leaving_atom": 85}, {"atoms": "Ge6–F10", "group": "F", "length_ang": 1.827, "bond_order": 0.52, "charge": -0.63, "hydrogen_bonds_accepted": 0, "angle_from_the_leaving_atom": 88}, {"atoms": "Ge6–F11", "group": "F", "length_ang": 1.826, "bond_order": 0.53, "charge": -0.63, "hydrogen_bonds_accepted": 0, "angle_from_the_leaving_atom": 177}]}, {"point": "saddle 4", "what": "Between the two ends of its descents, Ge6–O5 breaks.", "unstable_mode_per_cm": "47i", "that_mode_mostly_changes": ["O5–Ge6"], "free_energy_at_25_C_kJ_per_mol": {"ωB97M-V": 0.1, "PBE0-D3(BJ)": 9.3, "r²SCAN-D4": -11.2, "LC-ωPBE-D3(BJ)": 14.3, "ωB97M-V in C-PCM": -15.2}, "energy_without_thermal_terms_by_ωB97M-V_kJ_per_mol": -96.7, "centre": "Ge6", "centre's_charge": 1.83, "centre's_neighbours": [{"atoms": "Ge6–O5", "group": "OH(Ge), which leaves", "length_ang": 2.844, "bond_order": 0.07, "charge": -0.83, "hydrogen_bonds_accepted": 1}, {"atoms": "Ge6–O7", "group": "OH", "length_ang": 1.813, "bond_order": 0.7, "charge": -0.84, "hydrogen_bonds_accepted": 1, "angle_from_the_leaving_atom": 74}, {"atoms": "Ge6–O8", "group": "OH", "length_ang": 1.813, "bond_order": 0.7, "charge": -0.84, "hydrogen_bonds_accepted": 1, "angle_from_the_leaving_atom": 78}, {"atoms": "Ge6–F9", "group": "F", "length_ang": 1.783, "bond_order": 0.58, "charge": -0.6, "hydrogen_bonds_accepted": 0, "angle_from_the_leaving_atom": 178}, {"atoms": "Ge6–F10", "group": "F", "length_ang": 1.854, "bond_order": 0.48, "charge": -0.61, "hydrogen_bonds_accepted": 1, "angle_from_the_leaving_atom": 86}, {"atoms": "Ge6–F11", "group": "F", "length_ang": 1.823, "bond_order": 0.53, "charge": -0.63, "hydrogen_bonds_accepted": 0, "angle_from_the_leaving_atom": 84}]}, {"point": "the products' complex", "molecules": "GeH₂O₂F₃⁻ + GeH₄O₄ + 3 H₂O", "free_energy_at_25_C_kJ_per_mol": {"ωB97M-V": -22.5, "PBE0-D3(BJ)": -20.4, "r²SCAN-D4": -36.3, "LC-ωPBE-D3(BJ)": -11.2, "ωB97M-V in C-PCM": -32.7}, "energy_without_thermal_terms_by_ωB97M-V_kJ_per_mol": -120.9, "centre": "Ge6", "centre's_charge": 1.85, "centre's_neighbours": [{"atoms": "Ge6–O5", "group": "OH(Ge), which leaves", "length_ang": 4.85, "bond_order": 0, "charge": -0.9, "hydrogen_bonds_accepted": 0}, {"atoms": "Ge6–O7", "group": "OH", "length_ang": 1.798, "bond_order": 0.72, "charge": -0.85, "hydrogen_bonds_accepted": 1}, {"atoms": "Ge6–O8", "group": "OH", "length_ang": 1.784, "bond_order": 0.74, "charge": -0.85, "hydrogen_bonds_accepted": 1}, {"atoms": "Ge6–F9", "group": "F", "length_ang": 1.781, "bond_order": 0.6, "charge": -0.59, "hydrogen_bonds_accepted": 0}, {"atoms": "Ge6–F10", "group": "F", "length_ang": 1.822, "bond_order": 0.53, "charge": -0.64, "hydrogen_bonds_accepted": 0}, {"atoms": "Ge6–F11", "group": "F", "length_ang": 1.873, "bond_order": 0.46, "charge": -0.61, "hydrogen_bonds_accepted": 1}]}], "barrier": {"at_25_C_kJ_per_mol": {"ωB97M-V": 32.9, "PBE0-D3(BJ)": 39.1, "r²SCAN-D4": 29.1, "LC-ωPBE-D3(BJ)": 36.0, "ωB97M-V in C-PCM": 42.0}, "range_over_the_methods_kJ_per_mol": 12.9, "that_range_as_percent_of_ωB97M-V's_barrier": 39, "by_ωB97M-V_it_runs": "from intermediate 1 to saddle 2", "its_parts_by_ωB97M-V_kJ_per_mol": {"energy_in_a_vacuum": 99.8, "the_continuum": -66.4, "zero_point_energy": -3.4, "thermal_enthalpy": -1.5, "minus_T_times_entropy": 4.5}, "the_same_rise_by_the_structures'_B3LYP-D4_kJ_per_mol": 38.2}, "rates": [{"celsius": 25, "barrier_by_ωB97M-V_kJ_per_mol": 32.9, "log10_of_the_rate_per_second_with_1_mol_per_L_of_etchant": {"ωB97M-V": 7.0, "PBE0-D3(BJ)": 5.9, "r²SCAN-D4": 7.7, "LC-ωPBE-D3(BJ)": 6.5, "ωB97M-V in C-PCM": 5.4}}, {"celsius": 80, "barrier_by_ωB97M-V_kJ_per_mol": 36.0, "log10_of_the_rate_per_second_with_1_mol_per_L_of_etchant": {"ωB97M-V": 7.5, "PBE0-D3(BJ)": 7.0, "r²SCAN-D4": 8.5, "LC-ωPBE-D3(BJ)": 6.5, "ωB97M-V in C-PCM": 6.6}}], "another_path": {"mechanism": "associative: the centre takes a new group, and the bond breaks afterwards", "points": ["the reactants' complex", "saddle 1", "intermediate 1", {"point": "saddle 5", "what": "Between the two ends of its descents, Ge6–O13 forms.", "unstable_mode_per_cm": "82i", "that_mode_mostly_changes": ["Ge6–O13"], "free_energy_at_25_C_kJ_per_mol": {"ωB97M-V": 22.5, "PBE0-D3(BJ)": 25.1, "r²SCAN-D4": 3.3, "LC-ωPBE-D3(BJ)": 31.3, "ωB97M-V in C-PCM": 11.9}, "energy_without_thermal_terms_by_ωB97M-V_kJ_per_mol": -76.5, "centre": "Ge6", "centre's_charge": 1.8, "centre's_neighbours": [{"atoms": "Ge6–O5", "group": "O(Ge), which leaves", "length_ang": 1.848, "bond_order": 0.61, "charge": -0.94, "hydrogen_bonds_accepted": 1}, {"atoms": "Ge6–O7", "group": "OH", "length_ang": 1.821, "bond_order": 0.67, "charge": -0.82, "hydrogen_bonds_accepted": 1, "angle_from_the_leaving_atom": 90}, {"atoms": "Ge6–O8", "group": "OH", "length_ang": 1.815, "bond_order": 0.7, "charge": -0.84, "hydrogen_bonds_accepted": 1, "angle_from_the_leaving_atom": 92}, {"atoms": "Ge6–F9", "group": "F", "length_ang": 1.864, "bond_order": 0.49, "charge": -0.64, "hydrogen_bonds_accepted": 0, "angle_from_the_leaving_atom": 174}, {"atoms": "Ge6–F11", "group": "F", "length_ang": 1.787, "bond_order": 0.57, "charge": -0.6, "hydrogen_bonds_accepted": 0, "angle_from_the_leaving_atom": 94}, {"atoms": "Ge6–O13", "group": "OH₂", "length_ang": 3.033, "bond_order": 0.05, "charge": -0.81, "hydrogen_bonds_accepted": 0, "angle_from_the_leaving_atom": 82}]}, {"point": "intermediate 4", "what": "an adduct", "molecules": "Ge₂H₇O₇F₂⁻ + F⁻ + H₃O⁺ + H₂O", "free_energy_at_25_C_kJ_per_mol": {"ωB97M-V": 9.2, "PBE0-D3(BJ)": 13.0, "r²SCAN-D4": -13.2, "LC-ωPBE-D3(BJ)": 18.4, "ωB97M-V in C-PCM": 2.2}, "energy_without_thermal_terms_by_ωB97M-V_kJ_per_mol": -95.4, "centre": "Ge6", "centre's_charge": 1.76, "centre's_neighbours": [{"atoms": "Ge6–O5", "group": "O(Ge), which leaves", "length_ang": 1.866, "bond_order": 0.58, "charge": -0.94, "hydrogen_bonds_accepted": 1}, {"atoms": "Ge6–O7", "group": "OH", "length_ang": 1.87, "bond_order": 0.58, "charge": -0.82, "hydrogen_bonds_accepted": 1, "angle_from_the_leaving_atom": 90}, {"atoms": "Ge6–O8", "group": "OH", "length_ang": 1.857, "bond_order": 0.62, "charge": -0.86, "hydrogen_bonds_accepted": 1, "angle_from_the_leaving_atom": 92}, {"atoms": "Ge6–F9", "group": "F", "length_ang": 1.855, "bond_order": 0.49, "charge": -0.64, "hydrogen_bonds_accepted": 0, "angle_from_the_leaving_atom": 176}, {"atoms": "Ge6–F11", "group": "F", "length_ang": 1.827, "bond_order": 0.52, "charge": -0.64, "hydrogen_bonds_accepted": 0, "angle_from_the_leaving_atom": 93}, {"atoms": "Ge6–O13", "group": "OH₂", "length_ang": 2.11, "bond_order": 0.33, "charge": -0.7, "hydrogen_bonds_accepted": 0, "angle_from_the_leaving_atom": 90}]}, {"point": "saddle 6", "what": "Between the two ends of its descents, H21 moves from O12 to O5 and H25 moves from O14 to O12.", "unstable_mode_per_cm": "508i", "that_mode_mostly_changes": ["O5–H21", "O12–H21"], "free_energy_at_25_C_kJ_per_mol": {"ωB97M-V": 25.1, "PBE0-D3(BJ)": 25.8, "r²SCAN-D4": -1.8, "LC-ωPBE-D3(BJ)": 32.4, "ωB97M-V in C-PCM": 18.1}, "energy_without_thermal_terms_by_ωB97M-V_kJ_per_mol": -71.6, "centre": "Ge6", "centre's_charge": 1.76, "centre's_neighbours": [{"atoms": "Ge6–O5", "group": "O(Ge), which leaves", "length_ang": 1.926, "bond_order": 0.49, "charge": -0.87, "hydrogen_bonds_accepted": 1}, {"atoms": "Ge6–O7", "group": "OH", "length_ang": 1.845, "bond_order": 0.64, "charge": -0.86, "hydrogen_bonds_accepted": 1, "angle_from_the_leaving_atom": 90}, {"atoms": "Ge6–O8", "group": "OH", "length_ang": 1.856, "bond_order": 0.62, "charge": -0.86, "hydrogen_bonds_accepted": 1, "angle_from_the_leaving_atom": 90}, {"atoms": "Ge6–F9", "group": "F", "length_ang": 1.85, "bond_order": 0.5, "charge": -0.64, "hydrogen_bonds_accepted": 0, "angle_from_the_leaving_atom": 177}, {"atoms": "Ge6–F11", "group": "F", "length_ang": 1.83, "bond_order": 0.52, "charge": -0.64, "hydrogen_bonds_accepted": 0, "angle_from_the_leaving_atom": 91}, {"atoms": "Ge6–O13", "group": "OH₂", "length_ang": 2.065, "bond_order": 0.36, "charge": -0.71, "hydrogen_bonds_accepted": 0, "angle_from_the_leaving_atom": 89}], "other_changing_bonds": [{"atoms": "O5–H21", "length_ang": 1.26, "bond_order": 0.37}, {"atoms": "O12–H21", "length_ang": 1.165, "bond_order": 0.46}, {"atoms": "O12–H25", "length_ang": 1.032, "bond_order": 0.64}, {"atoms": "O14–H25", "length_ang": 1.541, "bond_order": 0.19}]}, {"point": "intermediate 5", "what": "an adduct", "molecules": "Ge₂H₈O₇F₂ + F⁻ + 2 H₂O", "free_energy_at_25_C_kJ_per_mol": {"ωB97M-V": 13.4, "PBE0-D3(BJ)": 19.7, "r²SCAN-D4": -3.8, "LC-ωPBE-D3(BJ)": 24.4, "ωB97M-V in C-PCM": 8.8}, "energy_without_thermal_terms_by_ωB97M-V_kJ_per_mol": -86.0, "centre": "Ge6", "centre's_charge": 1.77, "centre's_neighbours": [{"atoms": "Ge6–O5", "group": "OH(Ge), which leaves", "length_ang": 2.069, "bond_order": 0.35, "charge": -0.8, "hydrogen_bonds_accepted": 0}, {"atoms": "Ge6–O7", "group": "OH", "length_ang": 1.811, "bond_order": 0.71, "charge": -0.91, "hydrogen_bonds_accepted": 0, "angle_from_the_leaving_atom": 89}, {"atoms": "Ge6–O8", "group": "OH", "length_ang": 1.855, "bond_order": 0.62, "charge": -0.85, "hydrogen_bonds_accepted": 1, "angle_from_the_leaving_atom": 87}, {"atoms": "Ge6–F9", "group": "F", "length_ang": 1.825, "bond_order": 0.52, "charge": -0.64, "hydrogen_bonds_accepted": 0, "angle_from_the_leaving_atom": 179}, {"atoms": "Ge6–F11", "group": "F", "length_ang": 1.829, "bond_order": 0.52, "charge": -0.63, "hydrogen_bonds_accepted": 0, "angle_from_the_leaving_atom": 88}, {"atoms": "Ge6–O13", "group": "OH₂", "length_ang": 2.012, "bond_order": 0.4, "charge": -0.7, "hydrogen_bonds_accepted": 0, "angle_from_the_leaving_atom": 89}]}, {"point": "saddle 7", "what": "Between the two ends of its descents, Ge6–O5 breaks.", "unstable_mode_per_cm": "57i", "that_mode_mostly_changes": ["O5–Ge6"], "free_energy_at_25_C_kJ_per_mol": {"ωB97M-V": 24.9, "PBE0-D3(BJ)": 30.2, "r²SCAN-D4": 7.4, "LC-ωPBE-D3(BJ)": 37.2, "ωB97M-V in C-PCM": 16.6}, "energy_without_thermal_terms_by_ωB97M-V_kJ_per_mol": -76.6, "centre": "Ge6", "centre's_charge": 1.8, "centre's_neighbours": [{"atoms": "Ge6–O5", "group": "OH(Ge), which leaves", "length_ang": 2.793, "bond_order": 0.09, "charge": -0.85, "hydrogen_bonds_accepted": 0}, {"atoms": "Ge6–O7", "group": "OH", "length_ang": 1.784, "bond_order": 0.77, "charge": -0.89, "hydrogen_bonds_accepted": 0, "angle_from_the_leaving_atom": 79}, {"atoms": "Ge6–O8", "group": "OH", "length_ang": 1.82, "bond_order": 0.68, "charge": -0.83, "hydrogen_bonds_accepted": 1, "angle_from_the_leaving_atom": 78}, {"atoms": "Ge6–F9", "group": "F", "length_ang": 1.785, "bond_order": 0.57, "charge": -0.61, "hydrogen_bonds_accepted": 0, "angle_from_the_leaving_atom": 176}, {"atoms": "Ge6–F11", "group": "F", "length_ang": 1.839, "bond_order": 0.52, "charge": -0.63, "hydrogen_bonds_accepted": 0, "angle_from_the_leaving_atom": 89}, {"atoms": "Ge6–O13", "group": "OH₂", "length_ang": 1.953, "bond_order": 0.46, "charge": -0.71, "hydrogen_bonds_accepted": 0, "angle_from_the_leaving_atom": 83}]}, "the products' complex"], "barrier_at_25_C_kJ_per_mol": {"ωB97M-V": 42.2, "PBE0-D3(BJ)": 45.4, "r²SCAN-D4": 39.2, "LC-ωPBE-D3(BJ)": 45.4, "ωB97M-V in C-PCM": 46.1}}, "other_minima": [{"point": "intermediate 6", "what": "an adduct", "molecules": "Ge₂H₆O₆F₃⁻ + 3 H₂O", "free_energy_at_25_C_kJ_per_mol": {"ωB97M-V": -21.5, "PBE0-D3(BJ)": -8.9, "r²SCAN-D4": -33.7, "LC-ωPBE-D3(BJ)": -5.5, "ωB97M-V in C-PCM": -29.7}, "energy_without_thermal_terms_by_ωB97M-V_kJ_per_mol": -121.3, "centre": "Ge6", "centre's_charge": 1.79, "centre's_neighbours": [{"atoms": "Ge6–O5", "group": "O(Ge), which leaves", "length_ang": 1.869, "bond_order": 0.57, "charge": -0.93, "hydrogen_bonds_accepted": 1}, {"atoms": "Ge6–O7", "group": "OH", "length_ang": 1.832, "bond_order": 0.66, "charge": -0.92, "hydrogen_bonds_accepted": 0, "angle_from_the_leaving_atom": 97}, {"atoms": "Ge6–O8", "group": "OH₂", "length_ang": 2.053, "bond_order": 0.37, "charge": -0.69, "hydrogen_bonds_accepted": 0, "angle_from_the_leaving_atom": 89}, {"atoms": "Ge6–F9", "group": "F", "length_ang": 1.826, "bond_order": 0.52, "charge": -0.63, "hydrogen_bonds_accepted": 0, "angle_from_the_leaving_atom": 172}, {"atoms": "Ge6–F10", "group": "F", "length_ang": 1.862, "bond_order": 0.47, "charge": -0.62, "hydrogen_bonds_accepted": 1, "angle_from_the_leaving_atom": 91}, {"atoms": "Ge6–F11", "group": "F", "length_ang": 1.834, "bond_order": 0.51, "charge": -0.64, "hydrogen_bonds_accepted": 0, "angle_from_the_leaving_atom": 89}]}], "ways_into_side_wells": [{"from": "intermediate 2", "to": "intermediate 6", "point": "saddle 8", "what": "Between the two ends of its descents, H19 moves from O14 to O8.", "unstable_mode_per_cm": "371i", "that_mode_mostly_changes": ["O8–H19", "O14–H19"], "free_energy_at_25_C_kJ_per_mol": {"ωB97M-V": -10.7, "PBE0-D3(BJ)": -2.4, "r²SCAN-D4": -30.8, "LC-ωPBE-D3(BJ)": 0.9, "ωB97M-V in C-PCM": -20.8}, "energy_without_thermal_terms_by_ωB97M-V_kJ_per_mol": -104.9, "note": "By ωB97M-V, with the thermal terms, it lies under a neighbouring minimum, and so is no barrier from that side.", "centre": "Ge6", "centre's_charge": 1.78, "centre's_neighbours": [{"atoms": "Ge6–O5", "group": "O(Ge), which leaves", "length_ang": 1.896, "bond_order": 0.53, "charge": -0.94, "hydrogen_bonds_accepted": 1}, {"atoms": "Ge6–O7", "group": "OH", "length_ang": 1.872, "bond_order": 0.59, "charge": -0.89, "hydrogen_bonds_accepted": 0, "angle_from_the_leaving_atom": 89}, {"atoms": "Ge6–O8", "group": "OH", "length_ang": 1.96, "bond_order": 0.46, "charge": -0.78, "hydrogen_bonds_accepted": 2, "angle_from_the_leaving_atom": 88}, {"atoms": "Ge6–F9", "group": "F", "length_ang": 1.837, "bond_order": 0.51, "charge": -0.64, "hydrogen_bonds_accepted": 0, "angle_from_the_leaving_atom": 89}, {"atoms": "Ge6–F10", "group": "F", "length_ang": 1.836, "bond_order": 0.51, "charge": -0.64, "hydrogen_bonds_accepted": 0, "angle_from_the_leaving_atom": 92}, {"atoms": "Ge6–F11", "group": "F", "length_ang": 1.846, "bond_order": 0.5, "charge": -0.64, "hydrogen_bonds_accepted": 0, "angle_from_the_leaving_atom": 176}], "other_changing_bonds": [{"atoms": "O8–H19", "length_ang": 1.288, "bond_order": 0.35}, {"atoms": "O14–H19", "length_ang": 1.146, "bond_order": 0.49}]}], "net_reaction": {"about": "That bond's reaction with the neutral reagent, between separate molecules in the continuum with no explicit water, each at 1 mol/L but for water, which is pure. Against eight measured equilibria, ωB97M-V's net reactions are 28 kJ/mol (109%) too favourable for the four in which HF replaces a borate's OH, and 6 (47%) off on average for the rest. Against the NBS tables (Wagman et al., J. Phys. Chem. Ref. Data 11, Suppl. 2, 1982), ωB97M-V in SMD hydrates a lone HF 14 kJ/mol (43%) too weakly, and a water 4 kJ/mol (16%) too strongly, which by itself makes the side with HF too high.", "smiles": "F + [OH][Ge]([OH])([OH])[O][Ge]([OH])([OH])[F] >> [OH][Ge]([OH])([F])[F] + [OH][Ge]([OH])([OH])[OH]", "free_energy_at_25_C_kJ_per_mol": {"ωB97M-V": -21.6, "PBE0-D3(BJ)": -20.6, "r²SCAN-D4": -24.5, "LC-ωPBE-D3(BJ)": -21.1, "CCSD(T)": -17.6, "ωB97M-V in C-PCM": -14.5}, "energy_without_thermal_terms_by_ωB97M-V_kJ_per_mol": -10.3}, "other_saddles_or_held_points": {"about": "These are the structures' own B3LYP-D4 energies, with no thermal terms, above the reactants' complex. None is on the paths above.", "list": [{"between": ["intermediate 4", "an adduct"], "is_a_saddle": true, "energy_kJ_per_mol": 25.3, "changing_bonds_ang": ["O–H 1.14", "F–H 1.29", "O–H 1.29", "O–H 1.10"]}, {"between": ["the products' complex", "an adduct"], "is_a_saddle": true, "energy_kJ_per_mol": 30.6, "changing_bonds_ang": ["O–Ge 3.02"]}]}, "starts_in_the_search": 9132, "series": ["Ge–OGe(OH)₃, with OH or F on the centre, in which what changes is the number of F groups on the centre", "M(OH)₂F–OM(OH)₃, in which what changes is the element M", "Ge(OH)₂F–OGe(OH)₃ with each etchant"], "structures_ang": {"the separate cluster": ["O -2.410 1.305 -0.679", "Ge -1.306 -0.068 -0.592", "O -0.067 -0.122 -1.870", "O -2.425 -1.432 -0.581", "O -0.328 -0.014 0.893", "Ge 1.420 -0.053 1.120", "O 2.001 1.114 2.296", "O 2.321 0.179 -0.370", "F 1.769 -1.657 1.758", "H -1.946 2.159 -0.701", "H -0.418 -0.167 -2.775", "H -1.972 -2.291 -0.551", "H 1.644 0.965 3.189", "H 1.718 0.082 -1.139"], "the reactants' complex": ["O 2.538 -1.072 0.586", "Ge 1.071 -0.374 1.265", "O 1.229 -0.413 3.019", "O 0.827 1.269 0.625", "O -0.343 -1.377 0.809", "Ge -1.617 -1.118 -0.377", "O -1.013 -1.259 -2.033", "O -2.620 0.284 -0.093", "F -2.634 -2.540 -0.186", "F -1.495 1.951 1.436", "F -0.775 1.181 -3.133", "O 1.814 -1.346 -2.055", "O -0.965 0.976 3.812", "O 1.318 1.349 -2.022", "H 2.400 -1.251 -0.378", "H 0.449 0.064 3.420", "H -0.071 1.629 0.917", "H -1.039 -0.388 -2.501", "H -2.189 0.958 0.537", "H 1.676 0.434 -2.131", "H 0.847 -1.519 -2.102", "H 2.227 -1.896 -2.737", "H -1.692 0.390 4.071", "H -1.237 1.357 2.933", "H 0.162 1.300 -2.639", "H 1.128 1.411 -1.045"], "saddle 1": ["O 2.935 -2.195 0.183", "Ge 1.571 -1.233 0.760", "O 1.361 -1.454 2.500", "O 1.814 0.474 0.321", "O 0.201 -1.886 -0.163", "Ge -1.460 -1.342 -0.409", "O -2.395 -2.319 -1.539", "O -1.874 0.361 -0.329", "F -2.207 -1.958 1.103", "F -0.251 1.818 1.091", "F -0.551 -0.678 -2.617", "O -0.119 3.195 -1.175", "O -0.841 0.047 3.021", "O 1.013 1.024 -2.193", "H 3.758 -2.002 0.661", "H 0.572 -0.926 2.808", "H 1.064 1.042 0.679", "H -2.110 -2.112 -2.446", "H -1.242 0.904 0.223", "H 1.448 0.764 -1.335", "H -0.216 2.784 -0.278", "H -1.023 3.391 -1.465", "H -1.527 -0.507 2.614", "H -0.668 0.759 2.356", "H 0.215 0.176 -2.421", "H 0.530 1.871 -1.948"], "intermediate 1": ["O -1.977 0.637 2.550", "Ge -1.543 0.843 0.844", "O -3.016 1.556 0.162", "O -0.118 1.898 0.785", "O -1.157 -0.751 0.152", "Ge -1.026 -1.137 -1.609", "O 0.520 -0.732 -2.444", "O -2.430 -1.842 -2.469", "F -1.606 0.601 -2.030", "F 3.586 0.830 0.456", "F -0.435 -2.826 -1.195", "O 1.915 0.578 2.160", "O 1.528 1.585 -1.301", "O 0.764 -1.849 1.830", "H -1.210 0.414 3.102", "H -2.967 1.480 -0.809", "H 0.427 1.797 -0.052", "H 1.133 -1.483 -2.396", "H 1.332 -2.478 1.360", "H 1.546 -0.346 2.085", "H 2.886 0.704 1.213", "H 1.185 1.149 1.821", "H 2.336 1.332 -0.810", "H 0.076 -1.585 1.176", "H -2.983 -1.132 -2.832", "H 1.235 0.758 -1.750"], "saddle 2": ["O -1.484 1.739 1.790", "Ge -0.847 1.497 0.149", "O -1.817 2.677 -0.755", "O 0.895 1.881 0.141", "O -1.092 -0.194 -0.323", "Ge -0.637 -0.843 -1.988", "O 0.483 -1.358 -3.314", "O -2.255 -1.069 -2.759", "F -0.356 0.949 -2.486", "F 1.718 -0.394 -0.866", "F -0.439 -2.493 -1.233", "O 1.852 -1.229 1.358", "O 2.107 1.122 2.516", "O -0.649 -1.794 1.819", "H -1.018 1.198 2.448", "H -1.645 2.565 -1.706", "H 1.353 1.129 -0.324", "H 0.754 -0.577 -3.821", "H -0.935 -1.302 1.007", "H 0.916 -1.541 1.593", "H 1.800 -0.880 0.309", "H 1.996 -0.388 1.900", "H 1.513 1.241 3.274", "H -0.905 -2.717 1.669", "H -2.963 -0.786 -2.160", "H 1.653 1.566 1.760"], "intermediate 2": ["O -1.488 -1.127 0.649", "Ge 0.031 -1.813 -0.023", "O 0.584 -3.230 0.899", "O -0.372 -2.562 -1.586", "O 1.225 -0.534 -0.230", "Ge 1.641 0.529 1.294", "O 1.121 -0.894 2.403", "O -0.161 1.234 1.238", "F 2.199 1.877 0.172", "F 3.373 -0.093 1.322", "F 1.980 1.630 2.742", "O -3.011 0.247 -1.167", "O 0.744 0.828 -2.473", "O -1.043 1.942 -0.984", "H -1.245 -0.270 1.074", "H 0.932 -2.868 1.737", "H -0.723 -1.915 -2.219", "H 0.436 -0.605 3.023", "H -0.659 1.691 -0.020", "H -1.855 1.344 -1.118", "H -2.567 -0.406 -0.570", "H -3.056 -0.186 -2.034", "H 1.489 1.389 -2.735", "H 1.060 0.302 -1.686", "H -0.293 1.891 1.938", "H -0.343 1.600 -1.647"], "saddle 3": ["O 2.947 -0.523 1.140", "Ge 1.656 -1.577 0.535", "O 2.095 -2.531 -0.888", "O 1.305 -2.591 1.940", "O 0.223 -0.608 0.055", "Ge 0.282 0.561 -1.511", "O -0.128 1.996 -0.412", "O 0.691 -0.948 -2.532", "F -1.535 0.241 -1.799", "F 0.372 1.652 -2.990", "F 2.112 0.802 -1.171", "O -3.457 0.268 0.061", "O -1.457 -0.226 1.751", "O -0.501 2.213 2.221", "H 3.038 0.210 0.500", "H 1.651 -2.078 -1.660", "H 0.729 -3.343 1.727", "H -0.252 2.792 -0.949", "H 1.124 -0.670 -3.352", "H 0.354 2.199 2.677", "H -4.069 -0.466 -0.104", "H -2.824 0.256 -0.695", "H -1.179 0.670 2.097", "H -2.296 -0.066 1.231", "H -0.598 -0.436 0.879", "H -0.282 2.205 1.248"], "intermediate 3": ["O -1.559 -1.235 0.737", "Ge 0.008 -1.879 0.214", "O 0.825 -2.928 1.375", "O -0.118 -2.819 -1.259", "O 1.061 -0.396 0.016", "Ge 1.332 0.875 1.615", "O 1.120 -0.594 2.735", "O -0.527 1.188 1.510", "F 1.639 2.150 0.343", "F 3.112 0.470 1.535", "F 1.564 2.082 2.965", "O -1.070 -1.328 -3.269", "O 0.264 0.804 -2.188", "O -1.447 2.284 -0.773", "H -1.393 -0.327 1.101", "H 1.099 -2.320 2.103", "H -0.534 -2.307 -2.011", "H 0.280 -0.515 3.213", "H -1.151 1.913 0.101", "H -2.364 1.989 -0.878", "H -0.631 -0.492 -2.979", "H -2.021 -1.149 -3.212", "H 0.883 1.356 -2.690", "H 0.855 0.097 -0.843", "H -0.835 1.652 2.303", "H -0.393 1.427 -1.764"], "saddle 4": ["O 1.217 2.778 -0.290", "Ge 0.037 1.622 0.314", "O 0.001 1.894 2.069", "O -1.542 1.856 -0.462", "O 0.412 -0.088 -0.047", "Ge -1.622 -1.648 1.183", "O -2.447 -0.726 -0.141", "O -0.179 -2.055 2.202", "F -2.940 -2.607 1.908", "F -1.912 -0.165 2.256", "F -1.084 -2.925 -0.001", "O 0.563 -0.318 -2.782", "O 2.313 -1.494 1.220", "O 1.563 2.242 -2.920", "H 1.368 2.646 -1.267", "H -0.645 1.271 2.458", "H -2.022 0.991 -0.425", "H -2.330 -1.196 -0.983", "H 0.965 2.764 -3.477", "H 1.208 1.319 -2.957", "H 1.204 -1.001 -3.032", "H 0.517 -0.355 -1.797", "H 1.500 -1.826 1.672", "H 1.227 -0.450 0.393", "H -0.190 -1.496 2.996", "H 2.817 -1.036 1.910"], "the products' complex": ["O -0.375 1.765 0.638", "Ge -1.277 0.737 1.779", "O -1.858 1.633 3.202", "O -2.777 0.270 0.969", "O -0.305 -0.604 2.394", "Ge -0.866 -0.630 -2.423", "O -1.157 -2.136 -1.486", "O 0.186 0.679 -1.821", "F -1.635 -0.391 -4.011", "F 0.540 -1.429 -3.262", "F -2.403 0.143 -1.681", "O 2.259 1.854 1.191", "O 2.481 -0.173 -0.635", "O 0.857 -2.127 0.517", "H 0.586 1.850 0.897", "H -1.163 1.766 3.867", "H -2.664 0.219 -0.008", "H -1.971 -2.058 -0.961", "H -0.171 1.116 -1.007", "H 0.122 -1.154 1.675", "H 2.444 1.524 2.084", "H 2.493 1.109 0.586", "H 3.227 -0.327 -1.234", "H 1.729 0.136 -1.201", "H 0.172 -2.237 -0.177", "H 1.525 -1.533 0.106"], "saddle 5": ["O 0.416 -2.516 0.800", "Ge -0.402 -1.155 1.567", "O -2.171 -1.316 1.480", "O 0.158 -1.325 3.250", "O 0.130 0.397 0.903", "Ge -0.751 1.737 -0.015", "O 0.467 1.633 -1.365", "O -2.369 1.206 0.613", "F -1.667 2.952 -1.092", "F 0.594 -2.178 -1.785", "F -0.167 3.040 1.059", "O 2.842 0.068 0.716", "O -1.616 -0.594 -1.753", "O 2.085 -0.309 -1.758", "H 0.467 -2.423 -0.190", "H -2.517 -0.443 1.168", "H -0.290 -0.707 3.850", "H 0.210 2.220 -2.093", "H -3.078 1.678 0.149", "H -0.839 -1.198 -1.789", "H 3.372 0.873 0.821", "H 1.434 0.475 -1.699", "H 1.453 -1.188 -1.782", "H -2.202 -0.995 -1.095", "H 1.907 0.338 0.893", "H 2.533 -0.272 -0.854"], "intermediate 4": ["O 0.264 -2.614 0.774", "Ge -0.405 -1.210 1.616", "O -2.178 -1.285 1.728", "O 0.327 -1.378 3.232", "O 0.102 0.303 0.854", "Ge -0.856 1.462 -0.251", "O 0.639 1.663 -1.356", "O -2.445 1.126 0.651", "F -1.800 2.514 -1.452", "F 0.385 -1.982 -1.772", "F -0.419 2.920 0.760", "O 2.809 0.009 0.756", "O -1.379 -0.147 -1.513", "O 2.142 -0.283 -1.751", "H 0.315 -2.444 -0.206", "H -2.515 -0.429 1.348", "H -0.043 -0.747 3.870", "H 0.400 2.195 -2.130", "H -3.191 1.506 0.164", "H -0.694 -0.880 -1.631", "H 3.324 0.817 0.903", "H 1.516 0.562 -1.672", "H 1.462 -1.074 -1.779", "H -2.188 -0.580 -1.195", "H 1.861 0.267 0.886", "H 2.569 -0.291 -0.836"], "saddle 6": ["O 0.262 -2.636 0.802", "Ge -0.397 -1.245 1.654", "O -2.162 -1.240 1.763", "O 0.353 -1.368 3.259", "O 0.137 0.272 0.849", "Ge -0.829 1.453 -0.326", "O 0.667 1.630 -1.392", "O -2.381 1.118 0.635", "F -1.803 2.502 -1.498", "F 0.284 -2.043 -1.699", "F -0.378 2.891 0.712", "O 2.548 0.172 0.673", "O -1.332 -0.164 -1.508", "O 2.344 -0.414 -1.801", "H 0.280 -2.467 -0.189", "H -2.469 -0.380 1.357", "H -0.038 -0.749 3.898", "H 0.451 2.233 -2.120", "H -3.146 1.470 0.156", "H -0.650 -0.934 -1.601", "H 1.395 0.295 0.786", "H 1.670 -1.144 -1.796", "H 1.761 0.389 -1.837", "H -2.164 -0.567 -1.213", "H 2.625 -0.118 -0.314", "H 2.972 1.043 0.749"], "intermediate 5": ["O 0.266 -2.564 0.676", "Ge -0.333 -1.233 1.660", "O -2.073 -1.201 1.909", "O 0.434 -1.314 3.253", "O 0.063 0.343 0.850", "Ge -1.086 1.564 -0.363", "O 0.341 1.788 -1.454", "O -2.527 1.109 0.713", "F -2.131 2.616 -1.428", "F -0.025 -1.879 -1.796", "F -0.632 2.962 0.726", "O 2.636 0.521 0.602", "O -1.633 -0.068 -1.405", "O 2.118 -0.428 -1.877", "H 0.159 -2.362 -0.301", "H -2.410 -0.348 1.507", "H 1.362 -1.599 3.207", "H 0.915 1.003 -1.563", "H -2.661 1.807 1.373", "H -0.940 -0.828 -1.580", "H 1.068 0.492 0.769", "H 2.556 -0.453 -2.740", "H 1.352 -1.063 -1.922", "H -2.431 -0.487 -1.043", "H 2.654 0.187 -0.327", "H 2.955 1.435 0.554"], "saddle 7": ["O 0.620 -2.440 0.470", "Ge 0.389 -1.123 1.617", "O -1.317 -0.739 1.926", "O 1.131 -1.762 3.100", "O 1.108 0.416 1.061", "Ge -0.440 2.042 -0.601", "O 1.122 2.081 -1.463", "O -1.625 1.595 0.706", "F -1.462 2.982 -1.722", "F 0.711 -1.448 -1.932", "F 0.045 3.497 0.414", "O -2.818 -1.197 -0.404", "O -0.909 0.338 -1.433", "O 2.738 -0.110 -1.079", "H 0.630 -2.110 -0.474", "H -1.497 0.170 1.550", "H 0.969 -1.191 3.868", "H 1.703 1.292 -1.366", "H -1.651 2.318 1.353", "H -1.677 -0.182 -1.044", "H 1.894 0.251 0.493", "H 3.595 -0.203 -1.520", "H 2.098 -0.735 -1.516", "H -0.181 -0.365 -1.667", "H -2.770 -2.073 -0.818", "H -2.409 -1.306 0.481"], "intermediate 6": ["O -1.916 1.365 -2.157", "Ge -0.387 1.026 -1.317", "O 0.800 0.952 -2.620", "O 0.022 2.332 -0.152", "O -0.420 -0.442 -0.351", "Ge -1.857 -1.177 0.590", "O -2.498 -2.223 -0.771", "O -1.313 -0.035 2.206", "F -3.178 -1.751 1.713", "F -2.917 0.290 0.153", "F -0.723 -2.447 1.271", "O 2.086 -0.904 0.546", "O 1.015 1.138 2.127", "O 3.236 0.284 -1.629", "H -2.639 1.116 -1.547", "H 1.712 0.724 -2.290", "H 0.283 3.161 -0.584", "H -1.930 -2.116 -1.549", "H -0.387 0.387 2.195", "H 1.148 -0.903 0.221", "H 2.270 -1.809 0.837", "H 2.933 -0.222 -0.835", "H 1.575 0.434 1.732", "H 0.791 1.713 1.360", "H -1.390 -0.525 3.041", "H 3.683 -0.367 -2.190"], "saddle 8": ["O -1.499 -1.162 0.640", "Ge 0.037 -1.821 -0.021", "O 0.600 -3.239 0.891", "O -0.356 -2.566 -1.588", "O 1.219 -0.531 -0.231", "Ge 1.647 0.526 1.284", "O 1.087 -0.879 2.387", "O -0.170 1.257 1.213", "F 2.206 1.871 0.165", "F 3.372 -0.101 1.332", "F 1.958 1.632 2.729", "O -3.034 0.239 -1.161", "O 0.758 0.823 -2.500", "O -1.033 1.958 -0.951", "H -1.283 -0.318 1.096", "H 0.936 -2.890 1.739", "H -0.701 -1.918 -2.223", "H 0.441 -0.570 3.038", "H -0.616 1.665 0.075", "H -1.841 1.374 -1.094", "H -2.578 -0.417 -0.580", "H -3.080 -0.181 -2.034", "H 1.513 1.371 -2.761", "H 1.063 0.302 -1.708", "H -0.295 1.945 1.885", "H -0.352 1.630 -1.620"]}, "run_times": ["search by a learned potential (OrbMol-v2) plus a model of solvation (26 atoms): 638 s on 32 vCPUs (AMD EPYC).", "convergence of saddles, with the descents to their ends, by B3LYP-D4 in C-PCM water, in PySCF, 10 runs (26 atoms): 507 to 914 s each on 16 vCPUs (AMD EPYC, Intel Xeon).", "relaxation of the lowest candidates by B3LYP-D4 in C-PCM water, in PySCF, 10 runs (26 atoms): 86 to 884 s each on 16 vCPUs (AMD EPYC, Intel Xeon).", "vibrations by B3LYP-D4 in C-PCM water, in PySCF, 16 runs (26 atoms): 594 to 1,327 s each on 32 vCPUs (AMD EPYC, Intel Xeon).", "def2-TZVPD single points in PySCF, in four functionals in SMD water, and in ωB97M-V also in C-PCM and a vacuum, 19 runs (26 atoms): 647 to 1,093 s each on 8 vCPUs (AMD EPYC, Intel Xeon).", "search by a learned potential (OrbMol-v2) plus a model of solvation, 3 runs (12 to 14 atoms): 119 to 333 s each on 16 vCPUs (AMD EPYC).", "relaxation of the lowest candidates by B3LYP-D4 in C-PCM water, in PySCF (14 atoms): 239 s on 8 vCPUs (AMD EPYC).", "vibrations by B3LYP-D4 in C-PCM water, in PySCF (14 atoms): 208 s on 16 vCPUs (AMD EPYC).", "relaxation of the lowest candidates by B3LYP-D4 in C-PCM water, in PySCF, 7 runs (2 to 12 atoms): 12 to 130 s each on 4 vCPUs (AMD EPYC, Intel Xeon).", "vibrations by B3LYP-D4 in C-PCM water, in PySCF, 6 runs (2 to 12 atoms): 7 to 189 s each on 4 vCPUs (AMD EPYC, Intel Xeon).", "def2-TZVPD single points in PySCF, in four functionals in SMD water, and in ωB97M-V also in C-PCM and a vacuum, 6 runs (2 to 14 atoms): 11 to 388 s each on 4 vCPUs (AMD EPYC, Intel Xeon).", "search by a learned potential (OrbMol-v2) plus a model of solvation, 3 runs (2 to 9 atoms): 11 to 198 s each on 4 vCPUs (AMD EPYC, Intel Xeon)."]}